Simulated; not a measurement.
{"formula": "Cs2NaScBr6", "space_group": "Fm-3m", "property": "Bader charges", "method": {"name": "r²SCAN+rVV10, with Bader's analysis of the density", "program": "our DFT code", "known_error": "In our tests on over 100 crystals, our DFT code's and VASP's mean charges of an element differed by 0.01 e in the median, and by about 0.3 e at most, in perchlorates, where our DFT code's match a calculation with all the electrons."}, "notes": ["A Bader charge is not an oxidation state: in a salt it's usually smaller, and in an alloy it also counts how the atoms share the space.", "Our own script averages the atoms' charges, and gives any maximum of the density on a bond between two like atoms of a non-metal or metalloid to those atoms.", "The remaining notes are on the crystal's structure and ground state.", "The gap of a halide in r²SCAN+rVV10 is typically 25 to 35% too narrow, by our tests."], "values": {"mean_charges_e": {"Cs": 0.86, "Na": 0.87, "Sc": 1.93, "Br": -0.76}, "mean_basin_volumes_Å3": {"Cs": 38.9, "Na": 8.9, "Sc": 10.2, "Br": 39.0}}, "structure": {"cell": {"a": 10.977}, "sites": [["Cs", "8c", 0.25, 0.25, 0.25], ["Na", "4a", 0, 0, 0], ["Sc", "4b", 0.5, 0.5, 0.5], ["Br", "24e", 0.2597, 0, 0]], "relaxed_in": "r²SCAN+rVV10", "starting_structure": "a calculated one from the Materials Project"}, "ground_state": {"method": "r²SCAN+rVV10", "program": "our DFT code", "energy_above_hull_meV_per_atom": 0, "magnetic_order": "none"}, "run_times": {"this_property": ["Our DFT code, r²SCAN+rVV10 single point with Bader charges (10 atoms, 5×5×5 k-mesh): 22 s on 4 vCPUs (Intel Xeon)."]}}